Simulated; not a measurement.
{"formula": "Tl3Er2YS6", "space_group": "C2/m", "property": "effective masses", "method": {"name": "r²SCAN+rVV10 without spin–orbit coupling or phonons, as the bare bands' conductivity masses, averaged over each edge's carriers at 300 K", "program": "Our DFT code and BoltzTraP2 26.3.1", "known_error": "We have no test with 4f electrons in the core, and in our tests against HSE06 with spin–orbit coupling, r²SCAN's mean masses were 8% off for the electrons of 12 semiconductors and 13% off for the holes of nine, which were mostly too light."}, "notes": ["A carrier's mass is the harmonic mean over directions.", "The distance to the next band is the least at one k-point, among the states within 0.1 eV of the edge.", "Spin–orbit coupling on its heavy atoms can change the masses markedly.", "Real 4f levels, which are left out, can lie within the gap, and then take the place of a band edge.", "Coordinates of k are in the reciprocal axes of the conventional cell.", "The remaining notes are on the crystal's structure and ground state.", "Er is calculated as trivalent, with its 4f electrons held in the core, so their moment and levels are left out. Its PAW file is pslibrary's, regenerated with an added f projector that was set by agreement with VASP.", "The gap in r²SCAN+rVV10 is typically 20 to 30% too narrow, by our tests.", "With spin–orbit coupling a gap in r²SCAN+rVV10 is usually too narrow, so it needn't be nearer the real one than the gap without.", "The ground state's values with spin–orbit coupling are our DFT code's without it, plus the changes that VASP finds in r²SCAN, since our DFT code can't add it with our PAW files that hold 4f electrons in the core."], "caution": "The crystal's structure or ground state is in some doubt; see the notes after the results.", "structure": {"cell": {"a": 6.861, "b": 11.885, "c": 7.804, "beta": 107.05}, "sites": [["Tl", "2a", 0, 0, 0], ["Tl", "4g", 0, 0.3338, 0], ["Er", "4h", 0, 0.1667, 0.5], ["Y", "2d", 0, 0.5, 0.5], ["S", "4i", 0.2299, 0, 0.6982], ["S", "8j", 0.2345, 0.3319, 0.6989]], "relaxed_in": "r²SCAN+rVV10", "starting_structure": "a calculated one from the Alexandria database"}, "values": {"electron_mass_mₑ": 0.92, "electron_masses_by_direction_mₑ": {"normal to the ab plane": 0.68, "along b": 1.1, "along a": 1.1}, "electron_density_of_states_mass_mₑ": 2.0, "effective_density_of_conduction_states_at_300_K_per_cm3": 7.3e+19, "conduction_bottom_at": "zone-boundary point k = (0, 1, 0)", "distance_to_the_next_conduction_band_eV": 0.21, "hole_mass_mₑ": 0.36, "hole_masses_by_direction_mₑ": {"normal to the ab plane": 0.2, "along b": 0.62, "along a": 0.63}, "hole_density_of_states_mass_mₑ": 0.41, "effective_density_of_valence_states_at_300_K_per_cm3": 6.6e+18, "valence_top_at": "zone-boundary point k = (0, 0, 0.5)", "distance_to_the_next_valence_band_eV": 1.03}, "ground_state": {"method": "r²SCAN+rVV10", "program": "our DFT code", "energy_above_hull_meV_per_atom": 0, "magnetic_order_without_4f_moments": "none"}, "notes_on_the_results": {"notes": ["The remaining notes are on the crystal's structure and ground state.", "The ground state's band edges weren't searched for again with spin–orbit coupling, so its gap with that may be too wide."]}, "run_times": {"this_property": ["Our DFT code, r²SCAN+rVV10 single point with band energies, 6 runs (12 atoms, 40 k-points): from 4 s (bands at 55 k-points) to 19 s (bands at 320 k-points) on 16 vCPUs, summing to 75 s.", "BoltzTraP2, band interpolation and Boltzmann transport (12 atoms, 3 bands, 669 irreducible k-points): 38 s on 4 vCPUs (AMD EPYC).", "Together these used 23 vCPU-minutes."]}}